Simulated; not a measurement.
{"formula": "Sr2AgGaF8", "space_group": "C2/m", "property": "electric field gradients and quadrupole couplings", "method": {"name": "r²SCAN", "program": "dft", "known_error": "In our tests on 74 crystals, 83 quadrupole couplings of various elements lay typically 10% from the measured ones, and within 25% four times in five, though small ones can be far off."}, "notes": ["The gradients are for atoms at rest. Vzz is the tensor's principal value of largest size. A coupling is the size of eQVzz/h, for the isotope's tabulated quadrupole moment Q (Stone, IAEA, INDC(NDS)-0833, 2021). A site's number counts its element's sites in the structure's order.", "The remaining notes are on the crystal's structure and ground state.", "r²SCAN puts Cu's and Ag's filled d levels too high, so such a compound's gap is typically 1 to 2 eV too narrow, and can close."], "caution": "Some of these results are doubtful; see the notes after them.", "values": {"sites": {"Ag": {"Vzz_1e21_V_per_m2": -16.6, "asymmetry": 0.6}, "Sr": {"Vzz_1e21_V_per_m2": -5.93, "asymmetry": 0.51, "isotope": "87Sr", "quadrupole_coupling_size_MHz": 43.7, "highest_NQR_line_MHz": 7.13}, "Ga": {"Vzz_1e21_V_per_m2": -1.5, "asymmetry": 0.99, "isotope": "69Ga", "quadrupole_coupling_size_MHz": 6.2, "highest_NQR_line_MHz": 3.57}, "F1": {"Vzz_1e21_V_per_m2": 9.28, "asymmetry": 0.34}, "F2": {"Vzz_1e21_V_per_m2": 5.62, "asymmetry": 0.13}, "F3": {"Vzz_1e21_V_per_m2": 8.28, "asymmetry": 0.38}}}, "structure": {"cell": {"a": 6.766, "b": 7.096, "c": 7.748, "beta": 94.69}, "sites": [["Ag", "2a", 0, 0, 0], ["Sr", "4i", 0.4431, 0, 0.7393], ["Ga", "2c", 0, 0, 0.5], ["F", "4i", 0.2694, 0, 0.4502], ["F", "4i", 0.3109, 0, 0.0188], ["F", "8j", 0.067, 0.1801, 0.6774]], "relaxed_in": "r²SCAN", "starting_structure": "a calculated one from the Alexandria database"}, "ground_state": {"method": "r²SCAN", "program": "dft", "energy_above_hull_meV_per_atom": 59, "magnetic_order": "none"}, "notes_on_the_results": {"notes": ["By Löwdin's projections, Ga's p orbital along the axis of Vzz holds 0.39 electrons, and the two across it 0.36 each on average. These counts move charge from anions to cations, so they compare only between sites with like neighbours, and to about 0.03 electron. In our tests an imbalance of under 0.2 electron followed the gradient poorly.", "Where the asymmetry is near 1, Vzz's sign and axis say little."]}, "run_times": {"this_property": ["r²SCAN single point with electric field gradients (12 atoms, 216 k-points): 16 s on 4 vCPUs (AMD EPYC).", "r²SCAN single point (12 atoms, 216 k-points): 24 s on 4 vCPUs (AMD EPYC).", "Together these used 2.7 vCPU-minutes."]}}